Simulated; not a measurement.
{"fragment": "Sc(Me-amd)Cp2", "formula": "ScC14H19N2", "covered_by": "CH3CH(CH2)CH3*, 5 in the cell, or 2.5 a nm²", "abbreviations": {"CH3CH(CH2)CH3": "isobutyl, C4H9", "Me-amd": "N,N'-dimethylacetamidinate, C4H9N2", "Cp": "cyclopentadienyl, C5H5"}, "face": "Al₃Sc(111)", "about": "Part of a network of reactions for the thermal atomic layer deposition of Al3Sc on itself. The slab was cut from the crystal at rev-vdW-DF2's lattice (a = 4.094 Å), and is 7.3 Å thick, with its lowest 50% of atoms held and Al and Sc outermost. In rev-vdW-DF2 it had the lowest surface energy of 9 endings of 5 low-index faces that aren't polar, each in its smallest cell, at chemical potentials midway between those of the film's equilibria with its two neighbouring solids. In rev-vdW-DF2's tests of this slab with Cl, CO and an adatom, a finer k-mesh than the energies' moved an energy of adsorption by up to 0.03 eV (2.3%), a wider cell (where the site was the same) by 0.04 eV (2.8%), and more held layers by 0.11 eV (7.6%), where the percentages are of those energies' mean size.", "method": "Plane-wave PAW DFT in our DFT code. rev-vdW-DF2 made the structures and vibrations, from starts that learned potentials proposed, and r²SCAN+rVV10, optB88-vdW and RPBE are single points on those structures. optB88-vdW is close kin to rev-vdW-DF2, so their agreement shows little. RPBE has no dispersion, so it binds large fragments too weakly, to the slab and to each other. A star marks what is adsorbed. Energies are electronic, with no zero-point energy unless they say so. PET-MAD ran with D3 dispersion. The slab is Al84Sc28, with its lowest 56 atoms held, in a cell of 2.03 nm² by 30 Å, with a dipole correction. Its k-mesh is 2×2 shifted for structures and 2×2 shifted for energies, which are extrapolated from a Gaussian smearing of 0.2 eV. Each energy had a search for lower electronic states. rev-vdW-DF2's also tested for a magnet, and the other methods have spin only where it found one. In a bond or a structure the slab's atoms are marked (s) and the layer's (l), and z is from the slab's highest atom under the layer alone. Atoms count as bonded within 1.22 times the sum of their covalent radii plus 0.1 Å, and hollows of different stacking aren't told apart. Wavenumbers are with the slab held still, so by the reduced mass the stretch of a bond to one of its atoms is too low, by up to about half where that atom is much the lighter. The layer is held still too, so the stretch of a heavy atom's bond to one of its light atoms can be several times too low. The layer's copies are spectators, and whatever the equation names is added to them. Every structure has that same count, which stay whole on the slab but are arranged anew, and its energy is taken against the layer alone, as its own search arranged it, which needn't be the lowest way. What is added can squeeze the spectators into the rest of a small cell, which can cost more than on a wide face at this coverage. Only a metal atom that is added, bare or in a complex, may bond to spectators, and not if one of its ligands is their like. Any other bond to one counts as another species, and so as another step. Whether such a layer would form, or last at a process's temperature, isn't tested here.", "the_layer_alone_in_rev-vdW-DF2": {"copies_by_their_bonds": {"C to 1 Al and 1 Sc; H to 1 Sc": 5}}, "known_errors": ["Against 9 binding energies of H, O and small molecules on Ru, Rh and Ir, derived from measurements, the mean absolute error was 0.33 eV (29% of the mean size) in rev-vdW-DF2, 0.49 (43%) in r²SCAN+rVV10, 0.33 (29%) in optB88-vdW and 0.29 (25%) in RPBE. In rev-vdW-DF2, all of them were too strong. RPBE's error is mostly that of NH₃ and two alkanes, which it binds too weakly or not at all. In rev-vdW-DF2, 7 differences between them of over 0.2 eV (0.61 on average) were 25% off, and 100% had the right sign. So rev-vdW-DF2 missed our pass mark (0.2 eV and 25%, with differences under 50% off and 85% right in sign). Trends between faces are barely tested. No measured case had a halogen, a precursor or a large ligand, or was on Mo or a compound.", "In all 26 whole reactions that were checked against tabulated enthalpies (of metal halides, carbonyls and RuO₄), all four methods put the way from the gaseous precursor to the film too far uphill, by a mean 1.6 to 1.9 eV a molecule (47% to 57% of the mean size). Their spread doesn't show this error, and how it's shared among the steps is unknown.", "That check is of clean faces. Among spectators only two values were checked, water's binding among O on Ru and CO's barrier to burning among O on Rh (with 0.44 of a layer, against the measured 0.5), and the mean absolute error was 0.18 eV (20% of the mean size) in rev-vdW-DF2, 0.33 (37%) in r²SCAN+rVV10, 0.18 (21%) in optB88-vdW and 0.27 (30%) in RPBE. These are too few for a pass.", "A lower arrangement may exist. A fragment that is no step's reactant has seldom had such a start.", "Of 161 random states and tops on covered faces, a search twice as long from another seed found one lower by over 0.1 eV for 29 (18%), by 1.12 eV at most, and only a higher one for 25. It found one for 1 of the 2 that had none.", "In 14 random cases with no spin in the narrower cells, VASP's r²SCAN+rVV10 gave the saddles' heights over their two ends within 0.008 eV of this program's on average (1.0% of their mean size), and 0.04 eV at worst."], "search": "The learned potential PET-MAD relaxed 56 starts, and then 32 changes to the lowest. The starts brought the free molecule down onto the layer or into a hole in it, or took its poses from the clean face, so a lower form may lie behind a barrier. One more had DFT's state on the clean face, held while the spectators settled. Another learned potential relaxed the lowest again. DFT relaxed 6 of the proposed structures.", "reaction": "Sc(Me-amd)Cp2(g) → Sc(Me-amd)Cp2*", "its_energy_eV": {"covered": {"rev-vdW-DF2": -1.37, "r²SCAN+rVV10": -1.37, "optB88-vdW": -1.64, "RPBE": 0.71, "range": "2.35 eV, 185% of their mean size (0.27 eV without RPBE)", "signs": "differ, but only by RPBE's"}, "clean": {"rev-vdW-DF2": -1.25, "r²SCAN+rVV10": -1.29, "optB88-vdW": -1.32, "RPBE": 0.13}}, "rise_from_the_clean_face_eV": {"rev-vdW-DF2": -0.11, "r²SCAN+rVV10": -0.08, "optB88-vdW": -0.33, "RPBE": 0.58, "range": "0.91 eV, 331% of their mean size (0.25 eV without RPBE)", "signs": "differ, but only by RPBE's"}, "in_rev-vdW-DF2": {"bonded": "C to 1 Sc (×5)", "bonded_on_the_clean_face": "C to 1 Sc (×5)", "bonds_to_the_slab_Å": {"C17–Sc(s)": [2.54], "C19–Sc(s)": [2.54], "C21–Sc(s)": [2.59], "C23–Sc(s)": [2.6], "C25–Sc(s)": [2.59]}, "own_bonds_Å": {"Sc1–N6": 2.17, "C2–N6": 1.45, "Sc1–C7": 2.56, "N6–C7": 1.34, "C7–C8": 1.5, "Sc1–N12": 2.15, "C7–N12": 1.34, "N12–C13": 1.44, "Sc1–C17": 2.51, "Sc1–C19": 2.55, "C17–C19": 1.43, "Sc1–C21": 2.57, "C19–C21": 1.43, "Sc1–C23": 2.57, "C21–C23": 1.43, "Sc1–C25": 2.53, "C17–C25": 1.43, "C23–C25": 1.43, "Sc1–C27": 2.47, "Sc1–C29": 2.47, "C27–C29": 1.42, "Sc1–C31": 2.48, "C29–C31": 1.42, "Sc1–C33": 2.49, "C31–C33": 1.42, "Sc1–C35": 2.48, "C27–C35": 1.42, "C33–C35": 1.42}, "bader_charge_e": -0.13, "bader_charges_e": {"Sc1": 1.79, "C2": 0.36, "N6": -1.2, "C7": 0.98, "C8": 0.0, "N12": -1.2, "C13": 0.37, "C17": -0.23, "C19": -0.21, "C21": -0.22, "C23": -0.2, "C25": -0.25, "C27": -0.13, "C29": -0.13, "C31": -0.17, "C33": -0.15, "C35": -0.16}, "work_function_eV": {"the_layer_alone": 3.83, "with_it": 3.4}, "wavenumbers_cm-1": "25 37 42 44 51 65 67 70 77 78 95 129 134 137 143 162 193 214 235 247 273 276 281 312 323 341 358 391 542 564 566 579 595 606 608 764 770 773 775 786 789 797 816 818 834 834 849 858 872 875 943 980 985 1003 1004 1008 1043 1045 1049 1053 1055 1077 1081 1087 1115 1124 1138 1200 1236 1248 1317 1326 1340 1355 1358 1378 1391 1392 1397 1411 1421 1427 1429 1438 1442 1445 1451 1467 1502 2867 2871 2922 2923 2926 2994 3004 3008 3050 3114 3117 3118 3122 3131 3136 3137 3138 3142 3152", "to_the_nearest_spectators_Å": ["H4–H(l) 2.26", "H16–H(l) 2.27", "H34–H(l) 2.53"], "structure_Å": "Sc1 0.00 0.00 4.70; C2 3.42 -0.14 4.85; H3 3.83 -0.49 3.88; H4 3.46 0.96 4.84; H5 4.11 -0.47 5.64; N6 2.06 -0.56 5.08; C7 1.72 -1.85 5.11; C8 2.70 -2.98 4.92; H9 2.74 -3.24 3.84; H10 3.71 -2.69 5.23; H11 2.39 -3.88 5.46; N12 0.39 -2.05 5.22; C13 -0.20 -3.36 5.12; H14 -0.10 -3.81 4.11; H15 0.21 -4.08 5.84; H16 -1.28 -3.27 5.33; C17 0.98 0.02 2.38; H18 2.07 0.00 2.34; C19 0.13 -1.13 2.42; H20 0.45 -2.17 2.42; C21 -1.22 -0.67 2.54; H22 -2.11 -1.30 2.61; C23 -1.20 0.76 2.55; H24 -2.07 1.40 2.65; C25 0.16 1.18 2.47; H26 0.50 2.22 2.50; C27 -0.07 0.82 7.03; H28 0.75 0.53 7.68; C29 -1.27 0.10 6.82; H30 -1.54 -0.84 7.29; C31 -2.04 0.80 5.85; H32 -3.02 0.50 5.47; C33 -1.32 1.97 5.48; H34 -1.64 2.72 4.77; C35 -0.10 1.98 6.20; H36 0.68 2.73 6.13; Sc(s) -0.33 0.04 0.21; H(l) 4.77 2.74 4.34; H(l) -2.41 -5.06 4.49; H(l) -0.65 4.64 3.45"}, "run_times": ["a search for a fragment's layers with the learned potential PET-MAD (268 atoms): 8,080 s on 16 vCPUs (Intel Xeon).", "anneals by molecular dynamics, and relaxations with a learned potential, and not DFT (177 atoms): 40 s on one shared H100.", "relaxations with a learned potential, and not DFT, 2 runs (177 to 213 atoms): 1 to 5 s each on one shared H100.", "rev-vdW-DF2 relaxation of a slab in our DFT code, 10 runs (177 to 213 atoms): 186 to 968 s each on 16 vCPUs (AMD EPYC, Intel Xeon).", "rev-vdW-DF2 single point on a slab in our DFT code, with a search for lower electronic states, 4 runs (177 to 213 atoms): 55 to 479 s each on 16 vCPUs (AMD EPYC, Intel Xeon).", "a search for a fragment's poses with the learned potential PET-MAD (148 atoms): 2,035 s on 16 vCPUs (AMD EPYC).", "a search for a fragment's poses among spectators with the learned potential PET-MAD (213 atoms): 1,321 s on 16 vCPUs (AMD EPYC).", "a search for spectators' places around a held fragment with the learned potential PET-MAD (213 atoms): 469 s on 16 vCPUs (Intel Xeon).", "r²SCAN+rVV10 single point on a slab in our DFT code, with a search for lower electronic states, 2 runs (177 to 213 atoms): 237 to 535 s each on 16 vCPUs (Intel Xeon).", "optB88-vdW single point on a slab in our DFT code, with a search for lower electronic states, 2 runs (177 to 213 atoms): 42 to 77 s each on 16 vCPUs (AMD EPYC).", "RPBE single point on a slab in our DFT code, with a search for lower electronic states, 2 runs (177 to 213 atoms): 44 to 102 s each on 16 vCPUs (Intel Xeon).", "rev-vdW-DF2 force constants of an adsorbate by finite differences in our DFT code, 6 runs (213 atoms): 1,059 to 3,663 s each on 16 vCPUs (AMD EPYC, Intel Xeon)."]}